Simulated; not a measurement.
{"formula": "Ba3CeNi2O8", "space_group": "P-3m1", "property": "refractive index and optical absorption", "method": {"name": "r²SCAN+U by independent particles, moved to HSE06's gap, without excitons, local fields, phonons or spin–orbit coupling", "program": "dft", "known_error": "We have no test on magnets, and in our tests on 54 other crystals with direct gaps over 1.2 eV, it missed the refractive index measured below the gap by 3% on average."}, "notes": ["In a magnet one shift for all transitions is crude, and those within an ion's own shell, which colour many such crystals, are missing. r²SCAN+U misplaces the f levels of Ce, so the transitions from or to them are unreliable.", "The onsets share the error of HSE06's gap. In our tests on 44 magnetic insulators of 3d metals, HSE06 missed the measured gap, mostly an edge of absorption, by 0.7 eV on average, and was usually too wide.", "The remaining notes are on the crystal's structure and ground state.", "In our tests on oxides, the gap in r²SCAN with a U missed measured ones by 0.5 eV on average, and was about as often too wide as too narrow.", "r²SCAN+U can choose the wrong magnetic order, or give one to a crystal that really has none."], "structure": {"cell": {"a": 5.954, "c": 7.544}, "sites": [["Ba", "1a", 0, 0, 0], ["Ba", "2d", "1/3", "2/3", 0.3409], ["Ce", "1b", 0, 0, 0.5], ["Ni", "2d", "1/3", "2/3", 0.7901], ["O", "2d", "1/3", "2/3", 0.0208], ["O", "6i", 0.1703, 0.8297, 0.6798]], "relaxed_in": "r²SCAN+U (U = 1 eV on Ce and 2.4 eV on Ni)", "starting_structure": "a calculated one from the Alexandria database"}, "values": {"refractive_index_at_long_wavelengths": 2.09, "electronic_permittivity": 4.35, "refractive_index_at_589_nm": 2.19, "refractive_index_at_589_nm_by_polarisation": {"across c": 2.1, "along c": 2.35}, "birefringence_at_long_wavelengths": 0.209, "birefringence_at_589_nm": 0.252, "abbe_number": 13, "onset_of_direct_absorption_at_1_per_μm_eV": 3.12, "onset_above_band_gap_eV": 0.17, "onset_of_direct_absorption_at_10_per_μm_eV": 3.45, "direct_absorption_at_589_nm_per_μm": 0, "efficiency_of_an_ideal_solar_cell_0.5_μm_thick_by_direct_absorption_percent": 3.0}, "ground_state": {"method": "r²SCAN+U", "program": "dft", "energy_above_hull_meV_per_atom": 113, "magnetic_order": "antiferromagnetic"}, "notes_on_the_results": {"notes": ["Every transition is moved up by 1.28 eV, which makes the least direct gap 3.12 eV, as in HSE06. The band gap in HSE06 is 2.95 eV, and without phonons nothing is absorbed between the two.", "The transition across r²SCAN+U's least direct gap, at Γ, is weak: its Kane energy 2|p|²/m is 0.08 eV, as a mean over polarisations (0.13 across c and 0.00 along c). That is summed over the 2 transitions within about 0.03 eV of the lowest. No transition at that point up to 3.0 eV higher has a mean Kane energy of 1 eV.", "Some polarisation reaches 1 per μm at 3.12 eV, and at 3.27 eV all of them do, a spread of 0.15 eV. By axis, it is first reached at 3.12 eV across c and 3.27 eV along c.", "Up to 10 eV, the mean ε₂, smoothed by 0.1 eV, has peaks of 4.7 at 4.6 eV, 2.8 at 7.2 eV and 4.1 at 8.7 eV.", "Sunlight (AM1.5G) offers 2.1 mA/cm² above the band gap of 2.95 eV, of which a film 500 nm thick on a mirror, with no reflection at its front, absorbs 1.2 by direct transitions. With only the radiative loss of a perfect absorber with that gap, a film's efficiency would be 3.0%."]}, "run_times": {"this_property": ["HSE06 single point with band energies (14 atoms, 36 k-points, bands at 3 k-points, spin-polarised): 3.3 min on 16 vCPUs (Intel Xeon).", "r²SCAN+U single point with independent-particle optics, 2 runs (14 atoms, 240 k-points, spin-polarised): 73 s (1 k-point for the optics, 59 empty bands) and 6.2 min (85 empty bands, k·p interpolation between the k-points) on 16 vCPUs.", "Together these used 2.9 vCPU-hours."]}}